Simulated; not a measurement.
{"material": "amorphous SiO₂/largely crystalline HfO₂ with an oxide layer of 50% Sm and 50% Ti", "family": "dipole layers between amorphous silica and largely crystalline hafnia", "design": {"dopant": "Ti", "codopant": "Sm", "share": 50}, "added_cations_1e14_per_cm2": {"Sm": 3.63, "Ti": 3.63}, "method": "Learned potentials made this structure. NEP89 quenched the two films, and PET-MAD relaxed them, and then, with every mass set to 25 u, melted the middle of the stack at 5000 K, held it at 3200 K for 4.5 ps, cooled it to 1400 K in 9 ps and then to 100 K, and relaxed it. r²SCAN in our DFT code at 500 eV (PAW, Γ point, dipole correction) then relaxed it for up to 12 steps, towards 0.12 eV/Å. Atoms tagged 0 stayed where the potentials put them, and those tagged 2 moved as one body. The undoped stacks' and crystalline oxides' values were calculated beforehand in our DFT code, with the same PAW files. A threshold shift is the vacuum step of a blank, which is the same stack with a layer of HfO₂, less this stack's. The learned potential is poor for open 4f shells, so it melted Y in place of Sm, and only the DFT relaxation tells the two apart. There Sm is trivalent, with its 4f electrons held in the core, so their levels are left out of the gap.", "check_against_measurements": "This method missed its check: for six elements, differences between mean shifts were 0.32 V off, where 0.25 was allowed and predicting no change gives 0.44. That supports a large change's direction, and not its size. The other quantities are unchecked. No measured shift was compared for Sm. Measured with Ti alone, in other stacks: about +0.25 V for 1 nm of its oxide (Maeng et al., Applied Physics Letters 96, 082905, 2010).", "limits": "There is no silicon channel, gate metal or fixed charge, and the layer was put at the interface by hand. The potentials have no explicit long-range electrostatics. PET-MAD's energies favour large dipoles more than r²SCAN's do, so it probably exaggerates differences between layers. The slab's free faces can set its gap. The melt's height is fixed by an assumed volume for each oxide, which the added thickness mostly repeats.", "note": "This is one small glass. Its step scatters from glass to glass by 0.6 to 1.2 V, depending on the layer, so only the mean of many is a prediction. A state's shares are as our DFT code divides it among the atoms, and another division would give other shares.", "caution": "Some of these results are doubtful; see the notes after them.", "zero_of_the_shifts": "The blank only adds HfO₂ to HfO₂, which should shift nothing, yet its vacuum step lies 0.26 ± 0.05 V from that of the stack with no layer, for an unknown cause. So the zero of these shifts is unsure by about that much, and those from the blank were mostly more negative than the measured ones. This layer's mean shift is negative from the blank and positive from the stack with no layer, so the calculation doesn't show which way it moves a threshold.", "threshold_shift_of_all_cells_V": {"mean": -0.202, "standard_error": 0.065, "cells": 126, "mean_from_the_stack_with_no_layer": 0.062}, "r2SCAN": {"vacuum_step_hafnia_less_silica_eV": -1.053, "slab_gap_eV": 3.148, "highest_filled_state_shares": {"O": 0.95, "Si": 0.0, "Hf": 0.05, "Sm": 0.0, "Ti": 0.0}, "lowest_empty_state_shares": {"O": 0.23, "Si": 0.0, "Hf": 0.02, "Sm": 0.01, "Ti": 0.74}, "threshold_shift_V": -0.737, "largest_force_left_eV_per_angstrom": 0.045, "dopants": {"Sm": {"effective_coordination_number": 5.32, "oxygen_bond_angstrom": 2.332, "share_of_its_oxygens_on_Si": 0.37, "share_of_its_oxygens_on_Hf": 0.74}, "Ti": {"effective_coordination_number": 5.04, "oxygen_bond_angstrom": 1.925, "share_of_its_oxygens_on_Si": 0.25, "share_of_its_oxygens_on_Hf": 0.62}}, "Si_O_Si_bridges": 41, "oxygens_on_one_Si": 14, "O_O_bonds": 0}, "structure_from_the_learned_potentials": {"cell_angstrom": [10.5, 10.5, 29.0], "elements": "O O Si O Si O Si O O O O Si O Si O O Si O O O O O O Si O O O O Si O O O Si Si Si O O Si O O Si O Si O O Si Si O O Si O Si Si O Si Si O O O O O O O O O O O Si O O Si Si Hf O O Hf O Hf Hf O O O O O O Hf O Hf O O O O O Hf Hf O Hf Hf O O Hf Hf O O Hf Hf Hf O O Hf O Hf O O O O O O Hf Hf O O O Hf O Hf O O O O O O O O O O O O Hf O O O Hf Hf O O Sm O O Ti O O Sm O O O O O O Sm O O Ti Sm Ti Ti", "tags": "1110001100010010101011111100111101111010010011000101000010111001101101012222221122122222112122221221112112112121112222121212112111211111211211211111111111111111111111", "positions_angstrom": [[5.321, 2.033, 9.122], [2.414, 5.592, 10.048], [1.14, 6.522, 13.994], [10.055, 2.446, 9.041], [4.059, 4.326, 6.091], [10.076, 6.903, 7.882], [2.594, 9.077, 10.376], [0.682, 8.053, 13.686], [9.13, 8.247, 6.004], [6.52, 6.773, 7.845], [8.006, 0.011, 5.936], [5.06, 7.927, 11.505], [5.602, 4.932, 6.025], [1.937, 6.441, 5.783], [1.705, 7.931, 9.65], [5.473, 0.71, 6.673], [7.683, 4.206, 11.891], [7.048, 4.171, 8.077], [6.404, 2.314, 14.852], [9.766, 10.467, 7.789], [8.908, 0.53, 10.318], [5.614, 7.831, 10.005], [3.668, 10.115, 9.689], [3.898, 1.239, 9.477], [4.745, 4.426, 9.727], [8.178, 5.677, 11.519], [3.003, 5.303, 5.245], [2.064, 6.485, 7.408], [6.466, 0.816, 14.081], [5.407, 1.058, 12.877], [2.198, 3.167, 9.4], [6.806, 4.373, 13.294], [3.913, 1.186, 6.517], [8.854, 7.132, 11.082], [6.052, 3.509, 9.303], [5.775, 9.132, 12.365], [9.564, 9.393, 16.362], [9.46, 9.825, 6.299], [6.975, 3.46, 10.653], [7.665, 1.368, 8.13], [1.809, 9.397, 6.04], [8.164, 7.68, 9.71], [6.841, 5.403, 7.022], [6.835, 9.361, 8.049], [8.728, 8.215, 12.225], [1.088, 5.702, 11.037], [6.793, 7.977, 8.904], [0.389, 10.054, 5.515], [3.007, 0.001, 5.808], [5.667, 3.682, 14.255], [3.948, 2.685, 5.798], [3.204, 4.468, 9.164], [1.074, 7.456, 8.243], [0.328, 6.162, 5.478], [9.141, 1.09, 8.805], [9.542, 6.713, 6.356], [4.329, 3.287, 13.401], [3.537, 4.511, 7.571], [1.564, 5.792, 12.589], [3.681, 1.788, 11.056], [10.42, 6.796, 10.791], [3.166, 1.264, 7.963], [1.465, 8.93, 7.603], [0.265, 4.362, 10.678], [3.473, 8.151, 11.371], [2.218, 7.992, 5.278], [7.964, 0.588, 13.494], [4.003, 1.825, 12.65], [8.254, 5.712, 6.242], [0.674, 1.945, 11.349], [6.946, 0.243, 7.179], [0.713, 2.932, 10.089], [9.834, 8.645, 23.318], [2.83, 2.148, 21.749], [8.079, 4.552, 23.745], [8.083, 0.738, 22.23], [9.828, 2.15, 21.746], [4.581, 0.738, 22.233], [4.454, 4.462, 17.402], [8.119, 0.759, 20.054], [2.83, 7.396, 21.733], [1.082, 9.79, 23.75], [7.987, 8.52, 19.652], [8.085, 9.794, 23.751], [9.832, 4.868, 21.93], [6.333, 8.646, 23.322], [6.331, 10.122, 21.94], [1.084, 5.983, 22.213], [8.165, 6.016, 20.0], [9.845, 6.321, 17.941], [4.579, 9.793, 23.755], [1.133, 6.486, 20.057], [9.837, 7.396, 21.73], [2.832, 3.401, 23.331], [6.331, 3.404, 23.326], [8.08, 2.108, 23.702], [2.689, 0.501, 19.403], [9.83, 3.402, 23.328], [9.833, 10.122, 21.934], [6.509, 0.268, 17.966], [1.808, 9.766, 13.296], [8.495, 4.81, 18.322], [4.583, 2.106, 23.706], [1.775, 8.045, 17.237], [6.366, 7.235, 19.536], [1.082, 0.737, 22.228], [9.735, 2.094, 19.484], [10.325, 9.153, 18.806], [1.082, 7.347, 23.688], [9.832, 7.412, 19.623], [1.082, 4.546, 23.746], [9.47, 1.214, 12.062], [4.615, 6.294, 20.156], [1.78, 0.712, 17.624], [6.332, 4.869, 21.925], [8.085, 7.354, 23.684], [6.327, 2.148, 21.746], [2.834, 4.866, 21.932], [2.932, 7.229, 19.488], [8.083, 5.986, 22.211], [0.366, 3.158, 15.583], [4.583, 4.55, 23.747], [7.201, 8.204, 17.203], [2.832, 8.644, 23.32], [0.974, 1.128, 20.145], [6.753, 6.516, 16.131], [1.078, 2.103, 23.703], [4.978, 8.395, 18.664], [9.503, 1.038, 17.872], [7.225, 7.516, 14.495], [6.334, 7.399, 21.732], [1.646, 9.88, 15.442], [2.928, 3.526, 16.579], [7.855, 3.176, 19.307], [4.934, 7.61, 15.905], [2.281, 6.509, 15.166], [4.586, 7.353, 23.684], [2.496, 9.143, 19.514], [6.316, 1.762, 19.508], [2.832, 10.121, 21.937], [3.047, 5.761, 18.004], [4.588, 0.833, 20.075], [4.582, 5.985, 22.211], [8.432, 9.872, 18.155], [2.804, 1.166, 13.556], [5.179, 3.029, 18.466], [1.154, 5.122, 16.835], [10.482, 0.159, 13.424], [8.844, 3.183, 12.491], [3.055, 8.345, 15.813], [10.405, 5.731, 14.713], [10.25, 3.784, 18.452], [9.198, 3.967, 14.656], [8.096, 4.932, 16.296], [6.144, 10.018, 15.02], [5.425, 4.724, 15.516], [3.894, 9.826, 16.716], [6.295, 5.741, 18.044], [5.194, 6.836, 12.724], [9.008, 9.019, 14.142], [1.613, 9.89, 11.34], [3.533, 8.785, 14.059], [5.541, 9.344, 17.14], [1.984, 1.78, 15.686], [0.756, 9.589, 17.148], [5.51, 8.236, 13.942]]}, "structure_after_r2SCAN": {"cell_angstrom": [10.5, 10.5, 29.0], "elements": "O O Si O Si O Si O O O O Si O Si O O Si O O O O O O Si O O O O Si O O O Si Si Si O O Si O O Si O Si O O Si Si O O Si O Si Si O Si Si O O O O O O O O O O O Si O O Si Si Hf O O Hf O Hf Hf O O O O O O Hf O Hf O O O O O Hf Hf O Hf Hf O O Hf Hf O O Hf Hf Hf O O Hf O Hf O O O O O O Hf Hf O O O Hf O Hf O O O O O O O O O O O O Hf O O O Hf Hf O O Sm O O Ti O O Sm O O O O O O Sm O O Ti Sm Ti Ti", "tags": "1110001100010010101011111100111101111010010011000101000010111001101101012222221122122222112122221221112112112121112222121212112111211111211211211111111111111111111111", "positions_angstrom": [[5.335, 2.019, 9.064], [2.451, 5.573, 10.027], [1.232, 6.396, 13.919], [10.055, 2.446, 9.041], [4.059, 4.326, 6.091], [10.076, 6.903, 7.882], [2.575, 9.121, 10.321], [0.811, 7.913, 13.528], [9.13, 8.247, 6.004], [6.52, 6.773, 7.845], [8.006, 0.011, 5.936], [5.052, 7.949, 11.462], [5.602, 4.932, 6.025], [1.937, 6.441, 5.783], [1.794, 7.897, 9.625], [5.473, 0.71, 6.673], [7.767, 4.091, 11.814], [7.048, 4.171, 8.077], [6.471, 2.143, 14.788], [9.766, 10.467, 7.789], [8.973, 0.471, 10.296], [5.54, 7.863, 9.938], [3.687, 10.099, 9.631], [3.93, 1.222, 9.442], [4.772, 4.398, 9.72], [8.26, 5.586, 11.498], [3.003, 5.303, 5.245], [2.064, 6.485, 7.408], [6.607, 0.69, 13.949], [5.587, 0.984, 12.715], [2.235, 3.147, 9.378], [6.878, 4.211, 13.213], [3.913, 1.186, 6.517], [8.889, 7.059, 11.05], [6.068, 3.484, 9.273], [5.908, 9.038, 12.317], [9.772, 9.14, 16.373], [9.46, 9.825, 6.299], [7.008, 3.393, 10.59], [7.665, 1.368, 8.13], [1.809, 9.397, 6.04], [8.137, 7.622, 9.716], [6.841, 5.403, 7.022], [6.835, 9.361, 8.049], [8.796, 8.157, 12.173], [1.104, 5.652, 10.975], [6.793, 7.977, 8.904], [0.389, 10.054, 5.515], [3.007, 0.001, 5.808], [5.76, 3.521, 14.192], [3.948, 2.685, 5.798], [3.237, 4.446, 9.159], [1.074, 7.456, 8.243], [0.328, 6.162, 5.478], [9.141, 1.09, 8.805], [9.542, 6.713, 6.356], [4.403, 3.139, 13.365], [3.537, 4.511, 7.571], [1.58, 5.621, 12.522], [3.739, 1.75, 11.012], [10.463, 6.773, 10.72], [3.166, 1.264, 7.963], [1.465, 8.93, 7.603], [0.256, 4.352, 10.568], [3.458, 8.345, 11.468], [2.218, 7.992, 5.278], [8.142, 0.546, 13.435], [4.139, 1.694, 12.579], [8.254, 5.712, 6.242], [0.786, 1.963, 11.323], [6.946, 0.243, 7.179], [0.746, 2.921, 10.048], [9.985, 8.32, 23.247], [2.981, 1.822, 21.678], [8.23, 4.226, 23.674], [8.234, 0.412, 22.159], [9.979, 1.825, 21.675], [4.732, 0.412, 22.162], [4.628, 4.2, 17.363], [8.282, 0.458, 19.985], [2.982, 7.07, 21.662], [1.233, 9.464, 23.679], [8.125, 8.216, 19.569], [8.236, 9.469, 23.68], [9.983, 4.543, 21.859], [6.484, 8.321, 23.251], [6.482, 9.797, 21.87], [1.235, 5.658, 22.142], [8.3, 5.71, 19.954], [9.906, 6.082, 17.874], [4.73, 9.468, 23.684], [1.283, 6.186, 19.948], [9.988, 7.071, 21.659], [2.984, 3.076, 23.26], [6.482, 3.079, 23.255], [8.231, 1.783, 23.631], [2.849, 0.239, 19.356], [9.981, 3.077, 23.257], [9.984, 9.797, 21.863], [6.67, 0.022, 17.905], [1.985, 9.56, 13.18], [8.6, 4.526, 18.256], [4.734, 1.781, 23.635], [1.941, 7.729, 17.194], [6.513, 6.926, 19.523], [1.233, 0.411, 22.157], [9.887, 1.831, 19.425], [10.475, 8.873, 18.789], [1.233, 7.022, 23.618], [9.963, 7.124, 19.566], [1.233, 4.22, 23.675], [9.669, 1.072, 12.018], [4.76, 5.99, 20.092], [1.933, 0.425, 17.577], [6.483, 4.544, 21.854], [8.236, 7.028, 23.613], [6.478, 1.823, 21.675], [2.985, 4.541, 21.861], [3.082, 6.958, 19.432], [8.234, 5.661, 22.14], [0.536, 3.058, 15.54], [4.734, 4.225, 23.676], [7.381, 8.029, 17.055], [2.983, 8.319, 23.25], [1.113, 0.821, 20.074], [6.886, 6.314, 16.062], [1.229, 1.778, 23.632], [5.166, 8.126, 18.634], [9.656, 0.794, 17.807], [7.313, 7.246, 14.382], [6.485, 7.074, 21.661], [1.81, 9.552, 15.382], [3.133, 3.258, 16.548], [7.998, 2.883, 19.245], [5.093, 7.412, 15.843], [2.43, 6.372, 15.022], [4.736, 7.027, 23.613], [2.654, 8.879, 19.413], [6.465, 1.482, 19.453], [2.983, 9.795, 21.866], [3.269, 5.536, 17.937], [4.754, 0.521, 20.015], [4.733, 5.66, 22.14], [8.592, 9.616, 18.12], [3.011, 0.92, 13.464], [5.332, 2.779, 18.46], [1.284, 4.98, 16.817], [10.706, 0.084, 13.45], [8.929, 3.042, 12.334], [3.205, 8.128, 15.743], [10.493, 5.678, 14.69], [10.374, 3.544, 18.43], [9.326, 3.81, 14.542], [8.196, 4.696, 16.237], [6.338, 9.847, 14.842], [5.538, 4.544, 15.459], [4.053, 9.593, 16.693], [6.457, 5.512, 17.982], [5.187, 6.773, 12.583], [9.096, 8.919, 14.16], [1.533, 9.906, 11.246], [3.722, 8.644, 14.035], [5.688, 9.086, 17.139], [2.097, 1.541, 15.601], [0.943, 9.292, 17.155], [5.652, 8.071, 13.877]]}, "notes_on_the_results": {"known_limit": "Where our DFT code holds a lanthanide's 4f shell in the core, it uses pslibrary's PAW files with an added f projector. That projector was set by agreement with VASP, so a repeat in VASP isn't wholly independent. "}, "run_times": ["melt and quench of 2 cells with the learned potential PET-MAD, 64 runs (166 atoms): 2,433 to 7,972 s each on 4 vCPUs (AMD EPYC, Intel Xeon).", "r²SCAN relaxation in our DFT code, 128 runs (166 atoms): 126 to 1,040 s each on 16 vCPUs (AMD EPYC, Intel Xeon).", "HSE06 single point in our DFT code, 4 runs (166 atoms): 474 to 921 s each on 16 vCPUs (AMD EPYC)."]}